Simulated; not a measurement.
{"formula": "MgNb2O6", "space_group": "P4_2/mnm", "property": "band gap", "method": {"name": "HSE06, without phonons or spin–orbit coupling, but for the values that name the coupling", "program": "dft", "known_error": "In our tests on 25 oxides of early transition metals to which it gave 2 to 4 eV, HSE06 missed the measured gap, mostly an edge of absorption, by 0.4 eV on average, and was usually too wide."}, "notes": ["HSE06's band edges were sought on its k-mesh, at points where the ground state's bands lie at or near their edges, and where its own levels pointed to a narrower gap. So a place that symmetry doesn't fix is usually taken from those bands, and is only rough.", "Coordinates of k are in the reciprocal axes of the conventional cell."], "structure": {"cell": {"a": 4.728, "c": 9.184}, "sites": [["Mg", "2a", 0, 0, 0], ["Nb", "4e", 0, 0, 0.3322], ["O", "4f", 0.3107, 0.3107, 0], ["O", "8j", 0.298, 0.298, 0.3247]], "relaxed_in": "r²SCAN", "starting_structure": "a guess, made by putting other elements into another crystal's structure, and relaxing or resizing it with learned potentials"}, "values": {"band_gap_eV": 3.58, "gap_type": "indirect", "valence_top_at": "Γ", "conduction_bottom_at": "near k = (0.21, 0, 0)", "least_direct_gap_eV": 3.62, "least_direct_gap_at": "Γ", "band_gap_with_spin_orbit_eV": 3.58}, "measured": ["Measured on MgNb2O6 (Pbcn): optical gap 4.2 eV (single crystal, 15 K, optical absorption edge)."], "ground_state": {"method": "r²SCAN", "program": "dft", "energy_above_hull_meV_per_atom": 36, "band_gap_eV": 2.62, "magnetic_order": "none"}, "notes_on_the_results": {"notes": ["At their nearest, the two edges' k-points lie 0.28 Å⁻¹ apart.", "Spin–orbit coupling doesn't change the gap in r²SCAN on this structure, and so is taken not to change HSE06's.", "The remaining notes are on the crystal's structure and ground state.", "The crystal lies 36 meV per atom above another structure of this formula, a measured one (COD 9012222) in space group Pbcn."]}, "run_times": {"this_property": ["HSE06 single point with band energies (18 atoms, 75 k-points, bands at 4 k-points): 28 s on 16 vCPUs (AMD EPYC).", "r²SCAN+SOC single point with band energies (18 atoms, 75 k-points, with a search for the band edges over many further k-points): 12 s on 16 vCPUs (AMD EPYC).", "Together these used 11 vCPU-minutes.", "Of these, the runs added for a study of the band edges with spin–orbit coupling (methods run: r²SCAN+SOC) used 3.2 vCPU-minutes.", "A calculation may also rest on runs that weren't added for it."]}}